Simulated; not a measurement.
{"formula": "CdGeN2", "space_group": "I-42d", "property": "Seebeck coefficient against doping and temperature", "of": {"carriers": "electrons"}, "method": {"name": "Boltzmann equation at a constant relaxation time, on HSE06's bands with spin–orbit coupling, as our own script fitted them to its levels and r²SCAN's", "program": "The DFT code and BoltzTraP2 26.3.1", "known_error": "In our only tests with gaps over 1 eV in r²SCAN, on three oxides and TiCoSb, whose gaps reach 2.2 eV, it fell short of all 14 measured coefficients, typically by a third."}, "notes": ["BoltzTraP2 interpolated the bands from 232 k-points that symmetry leaves distinct, and misses further points near the edges by about 1 meV.", "Each mass is that of one parabolic band with as many electrons and the same conductivity or Seebeck coefficient.", "The values without an axis are for grains of all orientations side by side.", "While one sign of carrier conducts, the coefficient depends on how the relaxation time changes with energy, and not on its length. The second set of values has scattering in proportion to the density of states, which in doped crystals missed measurements by more, nearly always falling short, and sometimes had the wrong sign.", "The highest power factor is sought among the dopings of 10¹⁷ to 10²¹ per cm³ that give the coefficient the carriers' own sign, and leave the Fermi level within 0.5 eV of the gap.", "Doping only moves the Fermi level in the static crystal's bands, which is crude at 10²¹ per cm³. Phonon drag and polarons are left out, and whether the crystal can be so doped or so heated isn't calculated.", "The remaining notes are on the crystal's structure and ground state.", "The gap in r²SCAN is typically 20 to 30% too narrow, by our tests."], "caution": "Some of these results are doubtful; see the notes after them.", "values": {"net_doping_per_cm3": [1e+18, 1e+19, 1e+20, 1e+21], "seebeck_coefficient_microvolt_per_K": {"300 K": [-272, -106, -28, null], "600 K": [-362, -177, -55, null], "900 K": [-417, -227, -81, null]}, "seebeck_coefficient_with_scattering_by_density_of_states_microvolt_per_K": {"300 K": [-222, -70, -11, null], "600 K": [-309, -130, -24, null], "900 K": [-361, -173, -39, null]}, "seebeck_coefficient_by_axis_microvolt_per_K": {"a": {"300 K": [-272, -106, -28, null], "600 K": [-363, -178, -56, null], "900 K": [-418, -227, -82, null]}, "c": {"300 K": [-271, -105, -27, null], "600 K": [-361, -176, -54, null], "900 K": [-416, -225, -80, null]}}, "conductivity_over_relaxation_time_1e18_per_ohm_m_s": {"300 K": [0.15, 1.5, 12, null], "600 K": [0.15, 1.4, 12, null], "900 K": [0.14, 1.3, 11, null]}, "conductivity_over_relaxation_time_by_axis_1e18_per_ohm_m_s": {"a": {"300 K": [0.15, 1.4, 12, null], "600 K": [0.14, 1.4, 11, null], "900 K": [0.13, 1.3, 11, null]}, "c": {"300 K": [0.16, 1.6, 12, null], "600 K": [0.15, 1.5, 12, null], "900 K": [0.14, 1.4, 12, null]}}, "fermi_level_above_the_conduction_band_bottom_eV": {"300 K": [-0.01, 0.09, 0.38, null], "600 K": [-0.08, 0.06, 0.38, null], "900 K": [-0.18, 0.02, 0.36, null]}, "conductivity_mass_in_electron_masses": {"300 K": [0.18, 0.19, 0.24, null], "600 K": [0.19, 0.2, 0.24, null], "900 K": [0.2, 0.21, 0.25, null]}, "seebeck_mass_in_electron_masses": {"300 K": [0.17, 0.18, 0.2, null], "600 K": [0.18, 0.18, 0.2, null], "900 K": [0.18, 0.19, 0.2, null]}, "highest_power_factor_over_relaxation_time_1e10_W_per_m_K2_s": {"300 K": 1.7, "600 K": 4.6, "900 K": 8.4}, "doping_at_that_power_factor_per_cm3": {"300 K": 6e+18, "600 K": 2e+19, "900 K": 4e+19}, "seebeck_coefficient_at_that_power_factor_microvolt_per_K": {"300 K": -136, "600 K": -135, "900 K": -134}, "gap_of_these_bands_eV": 2.03}, "structure": {"cell": {"a": 4.92, "c": 8.624}, "sites": [["Cd", "4a", 0, 0, 0], ["Ge", "4b", 0, 0, 0.5], ["N", "8d", 0.3186, 0.25, 0.125]], "relaxed_in": "r²SCAN", "starting_structure": "a calculated one from the Materials Project"}, "ground_state": {"method": "r²SCAN", "program": "dft", "energy_above_hull_meV_per_atom": 10, "magnetic_order": "none"}, "notes_on_the_results": {"notes": ["The bands are r²SCAN's, corrected by a fit to HSE06's own levels at 56 k-points. Near the edges the fit misses a point that is left out of it by about 3 meV, on average.", "The bands have a gap of 2.03 eV, against a gap of 1.23 eV in r²SCAN with spin–orbit coupling.", "Within 0.3 eV of their bottom, the conduction bands have minima at Γ (one valley).", "A null Seebeck coefficient at one doping is where the Fermi level would lie over 0.5 eV beyond the gap, which wasn't calculated.", "The remaining notes are on the crystal's structure and ground state.", "The crystal lies 10 meV per atom above another structure of this formula, one from the Materials Project in space group Pna2_1."]}, "run_times": {"this_property": ["r²SCAN+SOC single point with band energies, 3 runs (8 atoms, 5×5×5 k-mesh): from 10 s (bands at 50 k-points) to 19 s (bands at 154 k-points) on 16 vCPUs, summing to 45 s.", "r²SCAN+SOC single point with band energies, 2 runs (8 atoms, 5×5×5 k-mesh): 12 s (bands at 3 k-points) and 18 s (bands at 8 k-points) on 4 vCPUs (AMD EPYC).", "Gaussian-process model of a hybrid's correction to the bands, 3 runs: 1 to 2 s each on 4 vCPUs (AMD EPYC), summing to 5 s.", "HSE06+SOC single point with band energies, 2 runs (8 atoms, 32 k-points, light settings): 49 s (bands at 20 k-points) and 54 s (bands at 28 k-points) on 16 vCPUs (AMD EPYC).", "BoltzTraP2, band interpolation and Boltzmann transport (8 atoms, 10 bands, 232 irreducible k-points): 21 s on 4 vCPUs (AMD EPYC).", "BoltzTraP2, band interpolation and search for valleys (8 atoms, 10 bands, 232 irreducible k-points): 18 s on 4 vCPUs (AMD EPYC).", "Together these used 44 vCPU-minutes."]}}